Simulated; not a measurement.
{"step": "CH2CHCH* → CH2CCH* + H*", "face": "Cu(111)", "about": "Part of a network of reactions for the thermal atomic layer deposition of Cu on itself. The slab was cut from the crystal at rev-vdW-DF2's lattice (a = 3.608 Å), and is 6.2 Å thick, with its lowest 50% of atoms held. In rev-vdW-DF2's tests of this slab with Cl, CO and an adatom, a finer k-mesh than the energies' moved an energy of adsorption by up to 0.02 eV (1.4%), a wider cell (where the site was the same) by 0.03 eV (2.2%), and more held layers by 0.04 eV (3.0%), where the percentages are of those energies' mean size.", "method": "Plane-wave PAW DFT in our DFT code. rev-vdW-DF2 made the structures and vibrations, from starts that learned potentials proposed, and r²SCAN+rVV10, optB88-vdW and RPBE are single points on those structures. optB88-vdW is close kin to rev-vdW-DF2, so their agreement shows little, and RPBE has no dispersion, so it binds large fragments too weakly. A star marks what is adsorbed. Each fragment is alone in its cell on a clean face, where a film that grows is crowded and rough. Energies are electronic, with no zero-point energy unless they say so. The slab is Cu64, with its lowest 32 atoms held, in a cell of 0.90 nm² by 22.5 Å, with a dipole correction. Its k-mesh is 2×2 shifted for structures and 4×4 shifted for energies, which are extrapolated from a Gaussian smearing of 0.2 eV. Each energy had a search for lower electronic states. rev-vdW-DF2's also tested for a magnet, and the other methods have spin only where it found one. Wavenumbers are with the slab held still, so by the reduced mass the stretch of a bond to one of its atoms is too low, by up to about half where that atom is much the lighter. Reactants and products are each at their lowest found, and apart, from runs that aren't among those timed here. Atoms count as bonded within 1.22 times the sum of their covalent radii plus 0.1 Å, and hollows of different stacking aren't told apart.", "search": "The learned potential PET-MAD began 18 scans and 40 guesses with the bonds half made, and refined the lowest, which it also tried at 24 other places. Another learned potential climbed from 32 copies of the lowest tops. DFT tried 2 of the lowest paths, and a lower one may exist. Moves between sites and conformers are taken to be faster than the step. One calculator jumped between all these structures, which is the likely cause of any warning on its trajectory's energy.", "known_errors": ["Against 15 barriers of small molecules on Ru, Rh, Ir and NiAl, derived from measurements (three are those of functionals that match molecular beams, one of them RPBE), the mean absolute error was 0.41 eV (46% of the mean size) in rev-vdW-DF2, 0.50 (55%) in r²SCAN+rVV10, 0.35 (39%) in optB88-vdW and 0.16 (18%) in RPBE. On average rev-vdW-DF2 put the 7 from the gas 0.56 eV (77%) too low, the 5 splittings on the surface 0.29 eV (31%) too low and the 3 recombinations 0.28 eV (22%) too high. In rev-vdW-DF2, 29 differences between them of over 0.2 eV (0.87 on average) were 58% off, and 86% had the right sign. So rev-vdW-DF2 missed our pass mark (0.2 eV and 25%, with differences under 50% off and 85% right in sign). RPBE met it. Trends between faces are barely tested. No measured case had a halogen, a precursor or a large ligand, or was on Mo or a silicide.", "A random 162 steps were searched again on PET-MAD alone, about three times as hard and from another seed. In rev-vdW-DF2 its top was over 0.1 eV lower (about 14% of a typical barrier) in 24, and that much higher in 11. Only 10 of the lower ones were converged saddles that lead to the products, and those were at most 0.5 eV lower.", "As a test of the program alone, VASP made r²SCAN+rVV10 single points on the same structures for 1099 steps of smaller fragments without spin. Its barriers differed from our DFT code's by a mean 0.004 eV (0.6% of their mean size), and by at most 0.03."], "outcome": "The top is a saddle that was converged on DFT's forces, with a negative curvature along its mode. DFT relaxations from its two sides gave the structures before and after it. Those could stop at 0.05 eV/Å, so either may be a shelf and no true minimum.", "top_above_the_reactants_eV": {"rev-vdW-DF2": 1.21, "r²SCAN+rVV10": 1.24, "optB88-vdW": 1.26, "RPBE": 1.27, "range": "0.06 eV, 5% of their mean size (0.05 eV without RPBE)"}, "reaction_energy_eV": {"rev-vdW-DF2": 0.39, "r²SCAN+rVV10": 0.32, "optB88-vdW": 0.42, "RPBE": 0.42, "range": "0.10 eV, 26% of their mean size (0.10 eV without RPBE)", "signs": "agree"}, "rates": {"about": "By transition-state theory, at kT/h over the highest in free energy of the top and the two sides, with no tunnelling, diffusion or count of equivalent paths. Where two fragments meet, a constant is per site, and is to be multiplied by both coverages. The adsorbate's atoms vibrate harmonically on a rigid slab, with imaginary modes and those under 50 cm⁻¹ raised to that, which understates the entropy of what is loosely bound.", "°C": [200, 300, 400], "forward": {"rev-vdW-DF2_zero_point_change_to_the_top_eV": -0.18, "rev-vdW-DF2_prefactor_over_the_top_at_300_°C_per_s": "1.0e+13", "log10_rate_constant_per_s": {"rev-vdW-DF2": [1.9, 3.9, 5.4], "r²SCAN+rVV10": [1.6, 3.7, 5.2], "optB88-vdW": [1.4, 3.5, 5.0], "RPBE": [1.3, 3.4, 4.9], "range": [0.6, 0.5, 0.5], "range_without_RPBE": [0.5, 0.4, 0.4]}}, "backward": {"rev-vdW-DF2_zero_point_change_to_the_top_eV": -0.02, "rev-vdW-DF2_prefactor_over_the_top_at_300_°C_per_s": "3.2e+12", "log10_rate_constant_per_s": {"rev-vdW-DF2": [4.0, 5.5, 6.6], "r²SCAN+rVV10": [2.9, 4.6, 5.8], "optB88-vdW": [3.8, 5.4, 6.4], "RPBE": [3.7, 5.2, 6.3], "range": [1.1, 0.9, 0.8], "range_without_RPBE": [1.1, 0.9, 0.8]}}}, "in_rev-vdW-DF2": {"apart": {"CH2CHCH*": "C to 3 Cu; C to 1 Cu (×2)", "CH2CCH*": "C to 3 Cu (×2); C to 1 Cu", "H*": "H to 3 Cu"}, "along_the_path": {"before": {"eV_against_the_top_on_the_structures_mesh": -1.2, "parting_C3–H4_Å": 1.1, "bonded": "C to 3 Cu; C to 1 Cu (×2)"}, "top": {"eV_against_the_top_on_the_structures_mesh": 0.0, "parting_C3–H4_Å": 1.58, "bonded": "C to 3 Cu; C to 2 Cu; H to 1 Cu; C to 1 Cu"}, "after": {"eV_against_the_top_on_the_structures_mesh": -0.78, "parting_C3–H4_Å": 3.0, "bonded": "C to 3 Cu (×2); H to 3 Cu; C to 1 Cu"}}, "at_the_top": {"bonds_to_the_slab_Å": {"C1–Cu(s)": [1.98, 2.16, 2.19], "C3–Cu(s)": [2.08, 2.29], "H4–Cu(s)": [1.68], "C5–Cu(s)": [2.2]}, "own_bonds_Å": {"C1–H2": 1.1, "C1–C3": 1.4, "C3–C5": 1.38, "C5–H6": 1.09, "C5–H7": 1.09}, "bader_charge_e": -0.62, "bader_charges_e": {"C1": -0.37, "H2": 0.08, "C3": -0.26, "H4": -0.1, "C5": -0.08, "H6": 0.06, "H7": 0.06}, "work_function_eV": {"clean": 5.02, "with_it": 4.48}, "d_band_centre_of_the_bonded_atoms_when_clean_eV": -2.44, "largest_move_of_a_slab_atom_Å": 0.16, "wavenumbers_cm-1": "1033i 109 157 240 253 319 441 472 564 653 762 808 958 991 1034 1282 1388 1505 2992 3021 3116", "structure_Å": "C1 0.00 0.00 1.50; H2 -0.61 0.36 2.34; C3 1.37 -0.12 1.71; H4 2.34 1.05 1.28; C5 2.29 -0.99 2.25; H6 3.31 -0.68 2.46; H7 1.92 -1.88 2.77; Cu(s) -0.22 -1.34 0.05; Cu(s) -1.33 0.94 0.08; Cu(s) 1.20 1.11 0.04; Cu(s) 2.45 -1.32 0.09"}}, "run_times": ["a search for a fragment's poses with the learned potential PET-MAD (71 atoms): 728 s on 16 vCPUs (Intel Xeon).", "a search for a step's saddles with the learned potential PET-MAD (71 atoms): 683 s on 16 vCPUs (Intel Xeon).", "rev-vdW-DF2 search for a saddle and its ends in our DFT code, with the learned potential PET-MAD choosing the steps (71 atoms): 898 s on 16 vCPUs (Intel Xeon).", "rev-vdW-DF2 relaxation of a slab in our DFT code (64 atoms): 33 s on 16 vCPUs (AMD EPYC).", "rev-vdW-DF2 single point on a slab in our DFT code, with a search for lower electronic states, 3 runs (64 to 71 atoms): 61 to 1,545 s each on 16 vCPUs (AMD EPYC, Intel Xeon).", "r²SCAN+rVV10 single point on a slab in our DFT code, with a search for lower electronic states, 2 runs (64 to 71 atoms): 156 to 356 s each on 16 vCPUs (AMD EPYC, Intel Xeon).", "optB88-vdW single point on a slab in our DFT code, with a search for lower electronic states, 2 runs (64 to 71 atoms): 51 to 225 s each on 16 vCPUs (AMD EPYC, Intel Xeon).", "RPBE single point on a slab in our DFT code, with a search for lower electronic states, 2 runs (64 to 71 atoms): 42 to 46 s each on 16 vCPUs (AMD EPYC).", "searches for saddles and their ends with a learned potential, and not DFT (71 atoms): 11 s on one shared H100.", "rev-vdW-DF2 force constants of an adsorbate by finite differences in our DFT code, 2 runs (71 atoms): 368 to 398 s each on 16 vCPUs (Intel Xeon)."]}